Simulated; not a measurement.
{"formula": "Co3Ir", "space_group": "Pmm2", "property": "band gap", "method": {"name": "HSE06, without phonons or spin–orbit coupling", "program": "dft", "known_error": "In our tests HSE06 closed several narrow gaps, of up to 0.3 eV, and an optical one of 0.75 eV. A zero can also be false where the real crystal has a lower symmetry."}, "notes": ["The remaining notes are on the crystal's structure and ground state.", "r²SCAN puts the magnetic metals Cr, Fe and Co too low in energy beside many of their compounds, so one that has been made can seem unstable, most of all where that element is among its competing phases.", "r²SCAN can give a metal moments that are too large, or that the real one lacks, and can choose the wrong order."], "caution": "The crystal's structure or ground state is in some doubt; see the notes after the results.", "values": {"band_gap_eV": 0.0}, "structure": {"cell": {"a": 2.62, "b": 4.111, "c": 4.383}, "sites": [["Co", "1a", 0, 0, 0], ["Co", "1b", 0, 0.5, 0.3378], ["Co", "1c", 0.5, 0, 0.4806], ["Ir", "1d", 0.5, 0.5, 0.837]], "relaxed_in": "r²SCAN", "starting_structure": "a calculated one from the Alexandria database"}, "ground_state": {"method": "r²SCAN", "program": "dft", "energy_above_hull_meV_per_atom": 31, "band_gap_eV": 0.0, "band_gap_with_spin_orbit_eV": 0.0, "magnetic_order": "ferromagnetic"}, "notes_on_the_results": {"notes": ["Neither spin has a gap at the Fermi level in HSE06.", "The remaining notes are on the crystal's structure and ground state.", "Another structure of this formula, one built by analogy with a form of Mn₃Ir, in space group P6_3/mmc, lies 15 meV per atom below the crystal."]}, "run_times": {"this_property": ["HSE06 single point with band energies (4 atoms, 378 k-points, bands at 11 k-points, spin-polarised): 9.6 min on 16 vCPUs (AMD EPYC).", "HSE06 single point (4 atoms, 378 k-points, spin-polarised): 5.5 min on 16 vCPUs (AMD EPYC).", "Together these used 4.0 vCPU-hours."]}}